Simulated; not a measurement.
{"formula": "YTiF6", "space_group": "Immm", "property": "refractive index and optical absorption", "method": {"name": "r²SCAN+U by independent particles, moved to HSE06's gap, without excitons, local fields, phonons or spin–orbit coupling", "program": "dft", "known_error": "We have no test on magnets, and in our tests on 54 other crystals with direct gaps over 1.2 eV, it missed the refractive index measured below the gap by 3% on average."}, "notes": ["In a magnet one shift for all transitions is crude, and those within an ion's own shell, which colour many such crystals, are missing.", "The onsets share the error of HSE06's gap. In our tests on 44 magnetic insulators of 3d metals, HSE06 missed the measured gap, mostly an edge of absorption, by 0.7 eV on average, and was usually too wide.", "Coordinates of k are in the reciprocal axes of the conventional cell.", "The remaining notes are on the crystal's structure and ground state.", "In our tests on five chlorides and bromides, the gap in r²SCAN with a U was up to 1.5 eV too narrow. We have tested no fluoride, whose gap may be several eV too narrow.", "r²SCAN+U can choose the wrong magnetic order, or give one to a crystal that really has none.", "A U can give moments to a compound with one d electron that really has none, as it does the metal SrVO₃, and VO₂, whose ions really pair.", "With a U, an order of the d orbitals can distort a crystal far more than it really does."], "caution": "The crystal's structure or ground state is in some doubt; see the notes after the results.", "values": {"refractive_index_at_long_wavelengths": 1.41, "electronic_permittivity": 1.99, "refractive_index_at_589_nm": 1.42, "birefringence_at_long_wavelengths": 0.002, "birefringence_at_589_nm": 0.002, "abbe_number": 57, "onset_of_direct_absorption_at_1_per_μm_eV": 3.34, "onset_above_band_gap_eV": 0.25, "onset_of_direct_absorption_at_10_per_μm_eV": 6.16, "direct_absorption_at_589_nm_per_μm": 0, "efficiency_of_an_ideal_solar_cell_0.5_μm_thick_by_direct_absorption_percent": 0.5}, "structure": {"cell": {"a": 5.789, "b": 5.934, "c": 8.32}, "sites": [["Y", "2a", 0, 0, 0], ["Ti", "2c", 0.5, 0.5, 0], ["F", "4i", 0, 0, 0.2598], ["F", "8n", 0.2657, 0.26, 0]], "relaxed_in": "r²SCAN+U (U = 1.4 eV on Ti)", "starting_structure": "a calculated one from the Alexandria database"}, "ground_state": {"method": "r²SCAN+U", "program": "dft", "energy_above_hull_meV_per_atom": 56, "magnetic_order": "ferromagnetic", "kind_of_order_is_decided_in_this_method": false}, "notes_on_the_results": {"notes": ["Every transition is moved up by 1.28 eV, which makes the least direct gap 3.12 eV, as in HSE06. The band gap in HSE06 is 3.09 eV, and without phonons nothing is absorbed between the two.", "The transition across r²SCAN+U's least direct gap, at the zone-boundary point k = (0, 0, 1), is forbidden or nearly so: its Kane energy 2|p|²/m is under 0.01 eV. No transition at that point up to 3.0 eV higher has a mean Kane energy of 1 eV.", "The polarisations' onsets lie close together: their spread, from where one reaches 1 per μm to where all do, is 0.01 eV.", "Up to 10 eV, the mean ε₂, smoothed by 0.1 eV, has peaks of 0.51 at 6.2 eV, 1.2 at 8.5 eV and 1.3 at 9.0 eV.", "Sunlight (AM1.5G) offers 1.4 mA/cm² above the band gap of 3.09 eV, of which a film 500 nm thick on a mirror, with no reflection at its front, absorbs 0.2. With only the radiative loss of a perfect absorber with that gap, a film's efficiency would be 0.5%.", "The remaining notes are on the crystal's structure and ground state.", "The crystal's relaxation began in space group Fm-3m with 8 atoms in the primitive cell, and didn't keep that symmetry.", "The magnetic order is undecided, since the lowest states are too close to rank with confidence.", "The gap depends on the order: in r²SCAN+U and on the same k-points, another state, with opposed spins and no net moment, has a gap that is 0.07 eV wider."]}, "run_times": {"this_property": ["HSE06 single point with band energies (8 atoms, 48 k-points, bands at 3 k-points, spin-polarised): 19 s on 16 vCPUs (Intel Xeon).", "r²SCAN+U single point with independent-particle optics (8 atoms, 300 k-points, 150-point k-mesh for the optics, 72 bands, k·p interpolation between the k-points, spin-polarised): 60 s on 4 vCPUs (Intel Xeon).", "r²SCAN+U single point with independent-particle optics (8 atoms, 300 k-points, 1 k-point for the optics, 23 empty bands, spin-polarised): 83 s on 4 vCPUs (Intel Xeon).", "Together these used 15 vCPU-minutes."]}}